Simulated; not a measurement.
{"formula": "NiRh5Zn2B2", "space_group": "P4/mbm", "property": "relaxed structure and formation energy", "method": {"name": "r²SCAN", "program": "dft", "known_error": "On magnetic metals in our tests, it missed measured formation enthalpies by 0.08 eV per atom and volumes by 2% on average. Its competing phases and elements may have used any of our builds. Put on one zero, their energies agreed within 0.13 meV per atom in nine of ten, but about one magnetic run in fifty ended in another state."}, "notes": ["A learned potential took the relaxation's first steps, and DFT finished it. No distortion of lower symmetry was looked for, except any that an order of spins or orbitals brings, so the crystal may be unstable against one.", "The hull is built from a list of measured and predicted phases of these elements, in the same method. Most of those were relaxed by a learned potential and then loosely by DFT, which in a few left the potential's cell as it was.", "In our tests the cohesive energies of 22 transition metals missed by 0.4 eV per atom on average, and a compound carries its elements' errors in proportion.", "The states at the Fermi level are averaged over about 0.1 eV.", "A label such as Rh1 counts that element's sites, in the structure's order.", "Our list of phases has no other structure of this formula, so none was compared.", "r²SCAN can give a metal moments that are too large, or that the real one lacks, and can choose the wrong order."], "structure": {"cell": {"a": 9.233, "c": 2.838}, "sites": [["Ni", "2a", 0, 0, 0], ["Rh", "2c", 0, 0.5, 0.5], ["Rh", "8j", 0.0729, 0.2125, 0.5], ["Zn", "4g", 0.1769, 0.6769, 0], ["B", "4g", 0.3719, 0.8719, 0]], "relaxed_in": "r²SCAN", "before_relaxation": {"source": "a calculated one from the Alexandria database", "space_group": "P4/mbm", "cell": {"a": 9.361, "c": 2.854}, "sites": [["Ni", "2a", 0, 0, 0], ["Rh", "2c", 0, 0.5, 0.5], ["Rh", "8j", 0.0724, 0.2137, 0.5], ["Zn", "4g", 0.1771, 0.6771, 0], ["B", "4g", 0.3722, 0.8722, 0]]}}, "values": {"formation_energy_eV_per_atom": -0.322, "energy_above_hull_meV_per_atom": 62, "cohesive_energy_eV_per_atom": 5.04, "band_gap_eV": 0.0, "states_at_fermi_level_per_eV_per_atom": 0.36, "unenhanced_sommerfeld_coefficient_mJ_per_K2_per_mol_of_atoms": 0.86, "density_g_per_cm3": 9.96, "volume_Å3_per_atom": 12.1, "magnetic_order": "ferromagnetic", "kind_of_order_is_decided_in_this_method": true, "net_moment_μB_per_formula_unit": 1.47, "dimensions_of_bonding": 3, "is_polar": false, "nearest_neighbours_Å": {"Rh–B": 2.11, "Ni–Rh": 2.51, "Zn–B": 2.55}, "neighbours": {"Ni": "8 Rh at 2.51 Å and 2 Ni at 2.84 Å", "Rh1": "4 B at 2.19 Å, 4 Zn at 2.71 Å and 6 Rh (4 at 2.74 and 2 at 2.84 Å)", "Rh2": "2 B at 2.11 Å (85° apart), 2 Ni at 2.51 Å, 4 Zn (2 at 2.73 and 2 at 2.89 Å) and 6 Rh at 2.74 to 2.93 Å", "Zn": "3 B (1 at 2.55 and 2 at 2.85 Å), 10 Rh (2 at 2.71, 4 at 2.73 and 4 at 2.89 Å) and 2 Zn at 2.84 Å", "B": "6 Rh (4 at 2.11 and 2 at 2.19 Å) and 3 Zn (1 at 2.55 and 2 at 2.85 Å)"}, "shortest_distances_of_other_pairs_Å": {"Ni–Zn": 3.4}, "lowest_mixture_of_other_formulas": [{"formula": "Rh2ZnB", "space_group": "Cmcm", "share_of_atoms": 0.8, "formation_energy_eV_per_atom": -0.48, "structure_is_from": "OQMD"}, {"formula": "Ni4Rh", "space_group": "I4/m", "share_of_atoms": 0.125, "formation_energy_eV_per_atom": -0.002, "structure_is_from": "Alexandria"}, {"formula": "Rh", "share_of_atoms": 0.075}], "energy_above_that_mixture_meV_per_atom": 62}, "notes_on_the_results": {"notes": ["The formation energy is relative to ferromagnetic fcc Ni, fcc Rh, hcp Zn and α-rhombohedral B."]}, "run_times": {"relaxation_and_ground_state": ["The learned potential PET-OMat, first guess at the structure, which DFT may not use (20 atoms): 9 s on 4 vCPUs (AMD EPYC).", "r²SCAN single point, 5 runs (20 atoms): from 20 s (126 k-points, light settings) to 43 s (144 k-points, spin-polarised, light settings) on 4 vCPUs (Intel Xeon), summing to 2.9 min.", "r²SCAN single point, 9 runs (spin-polarised): from 14 s (20 atoms, 192 k-points, light settings) to 2.0 min (40 atoms, 176 k-points) on 16 vCPUs (Intel Xeon), summing to 7.8 min.", "r²SCAN relaxation, 2 runs (spin-polarised): 39 s (20 atoms, 144 k-points, 5 steps) and 3.1 min (40 atoms, 176 k-points, 4 steps) on 16 vCPUs (Intel Xeon).", "r²SCAN single point with band energies (20 atoms, 352 k-points, bands at 120 k-points, spin-polarised): 54 s on 16 vCPUs (Intel Xeon).", "Together these used 3.5 vCPU-hours."]}}